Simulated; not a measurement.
{"formula": "CmS2Br2", "space_group": "C2/m", "property": "band gap", "method": {"name": "HSE06, without phonons or spin–orbit coupling, but for the values that name the coupling", "program": "dft", "known_error": "We have no test on such magnets, and in our tests on four magnetic dioxides of actinides HSE06 missed the measured gap by 0.3 eV on average."}, "notes": ["That is with the moments along c, and is only an estimate, since a magnet's band edges may be other states in the two methods.", "Coordinates of k are in the reciprocal axes of the conventional cell.", "The remaining notes are on the crystal's structure and ground state.", "Nearly all the compounds of Cm from which the hull is built are copies of like elements' compounds, so a missing competing phase is likelier than usual.", "r²SCAN+rVV10 can choose the wrong magnetic order, or give one to a crystal that really has none."], "caution": "The crystal's structure or ground state is in some doubt; see the notes after the results.", "values": {"band_gap_eV": 2.27, "gap_type": "direct", "valence_top_at": "zone-boundary point k = (0, 1, 0.5)", "conduction_bottom_at": "zone-boundary point k = (0, 1, 0.5)", "least_direct_gap_eV": 2.27, "band_gap_with_spin_orbit_eV": 2.23}, "structure": {"cell": {"a": 7.384, "b": 13.723, "c": 7.176, "beta": 109.53}, "sites": [["Cm", "4g", 0, 0.1683, 0], ["S", "4i", 0.0943, 0, 0.2569], ["S", "4i", 0.2496, 0, 0.0778], ["Br", "8j", 0.2845, 0.2871, 0.2638]], "relaxed_in": "r²SCAN+rVV10", "starting_structure": "a guess, made by putting other elements into another crystal's structure, with its cell estimated from like compounds, by learned potentials and a fit to DFT's volumes"}, "ground_state": {"method": "r²SCAN+rVV10", "program": "dft", "energy_above_hull_meV_per_atom": 98, "band_gap_eV": 1.54, "band_gap_with_spin_orbit_eV": 1.5, "magnetic_order": "antiferromagnetic"}, "notes_on_the_results": {"notes": ["The valence bands are as high at a point near k = (0.45, 0, −0.62), to within 0.01 eV.", "The conduction bands are as low at a point near k = (0.14, 0.99, 0.31), to within 0.01 eV.", "The gap with spin–orbit coupling is HSE06's, less the 0.04 eV that the coupling takes from the gap in r²SCAN+rVV10 on this structure.", "The remaining notes are on the crystal's structure and ground state.", "The crystal's relaxation moved far from the starting structure.", "Another structure of this formula, one built by analogy with a form of GdS₂Br₂, in space group P-1, lies 17 meV per atom below the crystal."]}, "run_times": {"this_property": ["HSE06 single point with band energies (10 atoms, 3×3×3 k-mesh, bands at 8 k-points, spin-polarised): 6.5 min on 16 vCPUs (Intel Xeon)."]}}